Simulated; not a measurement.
{"material": "C2/m Ta₂Te₃(20-1) on Pm-3m YPt₃(110)", "family": "joints between two conductors", "design": {"substrate": "YPt3", "film": "Ta2Te3", "fit": 1}, "method": "One abrupt interface between two stoichiometric slabs in vacuum, at 0 K, with the film strained to the substrate. Indices are on the axes of each space group's standard setting. Each crystal was relaxed beforehand in r²SCAN+rVV10 in VASP. The learned potential PET-MAD ranked its faces and endings, and with D3 chose the arrangement, and but for magnetic metals and some other magnets set the film's thinning and inner displacements and each slab's far face, which DFT holds as they are. r²SCAN+rVV10 in our DFT code (PAW, 480 eV, dipole correction) relaxed up to 6 Å on each side of the interface, and the same atoms of each slab alone, for up to three pairs of endings. The values are those of the pair with the highest work of separation less the cost of its two cuts, which is the potential's less what the bare slabs gain in DFT.", "check_against_measurements": {"summary": "The works were compared with published values for 30 pairs. The 6 pairs of solid elements, whose values rest on estimated surface energies, were 0.27 J/m² off (root mean square), but the 24 of a metal on a carbide, nitride or boride, mostly measured as liquid drops and then raised by 28% (the median by which the solid metals' calculated surface energies exceed their liquids' measured surface tensions), were 1.3 J/m² too high on average, and their differences hardly beat predicting none (1.15 against 1.26 J/m²). The work functions of 41 faces, nearly all of elements, were 0.31 eV off, and 0.11 eV too low on average. Works between other compounds, and the distance, are unchecked. About a fifth of the library was added after this comparison: most of its magnets, ordered alloys and semimetals, every crystal of over 24 atoms, and those with Pr, Nd or a noble gas.", "properties": {"work of separation": {"bar": "missed, with an error in a change of 1.18 J/m², against a bar of 0.45 and 1.44 for predicting no change", "least_change_taken_as_resolved": "1.45 J/m²"}, "contact potential": {"bar": "missed, with an error in a change of 0.41 eV, against a bar of 0.30 and 0.82 for predicting no change", "least_change_taken_as_resolved": "0.45 eV"}}}, "warnings": ["Nothing tests how far the two crystals would react in time, or whether this interface could be grown. Other faces, endings or oxygen contents can give very different values."], "substrate": {"formula": "YPt3", "space_group": "Pm-3m", "lattice_lengths_A": [4.088, 4.088, 4.088], "face": "(110)", "cells_in_the_ending": 1, "outer_planes_before_relaxing": "Pt₂, YPt at 1.4 Å, Pt₂ at 2.9 Å", "on_the_relaxed_bare_face": "each element's outermost atom lies at a depth of 0.0 Å for Pt and 1.2 Å for Y", "bare_work_function_eV": 4.88}, "film": {"formula": "Ta2Te3", "space_group": "C2/m", "lattice_lengths_A": [14.65, 3.519, 12.299], "face": "(20-1)", "cells_in_the_ending": 1, "outer_planes_before_relaxing": "Te, Te₂ at 0.8 Å, Ta at 1.9 Å, Ta at 2.3 Å", "on_the_relaxed_bare_face": "each element's outermost atom lies at a depth of 0.0 Å for Te and 2.0 Å for Ta", "note": "The lattice lengths are the unstrained crystal's, and the bare levels the strained film's.", "bare_work_function_eV": 4.82}, "fit": "4 cells of Ta₂Te₃(20-1) on 6 of YPt₃(110), with [010] along [1-11], in 141.8 Å² and 176 atoms; the film is strained by +0.6% and −2.5% in the plane and +0.8% along its normal", "values": {"work_of_separation_J_per_m2": 1.67, "shortest_distance_across_A": 2.44, "contact_potential_eV": -0.07}, "standard_errors": {}, "definitions": {"work_of_separation_J_per_m2": "The energy to part the interface into two relaxed slabs, with the film still strained.", "shortest_distance_across_A": "The shortest distance between an atom of the substrate and one of the film.", "contact_potential_eV": "The film's work function less the substrate's, on the bare faces that join."}, "search": ["the learned potential PET-MAD, with D3's dispersion, relaxed 64 placings of 3 pairs of endings, and has a work of separation of 1.92 J/m² for this one", "YPt₃ ends, before relaxing and in one cell of its face, in Pt₂, YPt at 1.4 Å, Pt₂ at 2.9 Å", "Ta₂Te₃ ends, before relaxing and in one cell of its face, in Te, Te₂ at 0.8 Å, Ta at 1.9 Å, Ta at 2.3 Å"], "other_endings": ["in the same DFT with YPt₃ ending in Pt, YPt at 1.4 Å, Pt₂ at 2.9 Å (the cut goes through a plane of Pt₂, and leaves it partly filled, with Pt), which ranks 0.22 J/m² behind: contact potential +0.63 eV and work of separation 1.51 J/m², with a bare work function of 4.19 eV for YPt₃ and Te–Pt nearest across (its joined cell's furthest atom, of Pt, moved 0.96 Å)", "in the same DFT with YPt₃ ending in YPt, Pt₂ at 1.4 Å, YPt at 2.9 Å, which ranks 0.63 J/m² behind: contact potential +1.60 eV and work of separation 1.05 J/m², with a bare work function of 3.21 eV for YPt₃ and Te–Pt nearest across (its joined cell's furthest atom, of Te, moved 0.27 Å)"], "bonding": "shortest distance across 2.44 Å (Te–Pt, the film's atom first); contacts within 1.17 times their covalent radii and 0.7 Å of both atoms' shortest: Te–Pt 10.6 per nm² at 2.44–3.06 Å", "structure": {"cell_A": [[4.088, 5.782, 0.0], [-16.353, 11.563, 0.0], [0.0, 0.0, 38.4]], "symbols": "Y Pt Pt Pt Y Pt Pt Pt Y Pt Pt Pt Y Pt Pt Pt Y Pt Pt Pt Y Pt Pt Pt Y Pt Pt Pt Y Pt Pt Pt Y Pt Pt Pt Y Pt Pt Pt Y Pt Pt Pt Y Pt Pt Pt Y Pt Pt Pt Y Pt Pt Pt Y Pt Pt Pt Y Pt Pt Pt Y Pt Pt Pt Y Pt Pt Pt Y Pt Pt Pt Y Pt Pt Pt Y Pt Pt Pt Y Pt Pt Pt Y Pt Pt Pt Y Pt Pt Pt Te Te Te Ta Ta Ta Ta Te Te Te Te Te Te Ta Ta Ta Ta Te Te Te Te Te Te Ta Ta Ta Ta Te Te Te Te Te Te Ta Ta Ta Ta Te Te Te Te Te Te Ta Ta Ta Ta Te Te Te Te Te Te Ta Ta Ta Ta Te Te Te Te Te Te Ta Ta Ta Ta Te Te Te Te Te Te Ta Ta Ta Ta Te Te Te", "substrate_atoms": 96, "positions_from_the_learned_potential_A": [[-12.27, 11.57, 7.16], [-12.26, 14.45, 7.38], [-10.22, 12.99, 8.52], [-14.31, 10.14, 8.52], [-12.27, 14.46, 10.11], [-12.26, 11.57, 10.0], [-14.31, 10.13, 11.52], [-10.22, 13.0, 11.52], [-12.28, 11.55, 12.94], [-12.28, 14.47, 12.99], [-10.24, 13.04, 14.31], [-10.23, 15.87, 14.4], [-12.33, 14.53, 15.99], [-12.28, 11.58, 15.75], [-14.3, 10.29, 17.19], [-10.21, 12.92, 16.91], [-4.09, 11.57, 7.16], [-8.18, 8.67, 7.38], [-6.13, 7.2, 8.52], [-6.13, 10.14, 8.52], [-8.18, 8.68, 10.11], [-8.18, 5.79, 10.0], [-6.13, 10.13, 11.52], [-6.13, 7.22, 11.52], [-4.11, 11.56, 12.96], [-8.19, 8.66, 13.01], [-6.16, 7.24, 14.41], [-6.17, 10.07, 14.44], [-8.26, 8.61, 16.02], [-4.15, 11.52, 15.83], [-6.1, 10.0, 17.28], [-6.25, 7.1, 17.2], [-8.18, 11.57, 7.16], [-8.18, 14.45, 7.38], [-6.13, 12.99, 8.52], [-10.22, 10.14, 8.52], [-12.27, 8.68, 10.11], [-8.18, 11.57, 10.0], [-10.22, 10.13, 11.52], [-6.13, 13.0, 11.52], [-8.17, 11.55, 12.96], [-8.17, 14.45, 12.99], [-6.15, 12.99, 14.45], [-10.22, 10.08, 14.41], [-12.22, 8.67, 15.93], [-8.18, 11.45, 15.84], [-10.25, 10.22, 17.28], [-6.22, 12.76, 17.23], [-4.09, 5.79, 7.16], [-4.09, 8.67, 7.38], [-2.05, 7.2, 8.52], [-6.13, 4.36, 8.52], [-4.09, 8.68, 10.11], [-4.09, 5.79, 10.0], [-6.13, 4.35, 11.52], [-2.04, 7.22, 11.52], [-4.09, 5.78, 12.94], [-4.11, 8.67, 12.97], [-2.03, 7.25, 14.33], [-2.06, 10.11, 14.34], [-4.13, 8.66, 15.88], [-4.12, 5.81, 15.75], [-6.18, 4.43, 17.09], [-2.08, 7.12, 17.05], [4.08, 5.79, 7.16], [0.0, 2.89, 7.38], [-14.31, 12.99, 8.52], [2.04, 4.36, 8.52], [-0.0, 2.89, 10.11], [0.0, 0.0, 10.0], [2.04, 4.35, 11.52], [-14.31, 13.0, 11.52], [-16.34, 11.58, 12.97], [0.03, 2.9, 13.0], [-14.3, 13.04, 14.43], [2.08, 4.38, 14.42], [0.13, 3.0, 15.98], [0.02, 0.04, 15.86], [2.07, 4.74, 17.38], [-14.31, 13.01, 17.22], [-0.01, 5.79, 7.16], [0.0, 8.67, 7.38], [2.04, 7.2, 8.52], [-2.04, 4.36, 8.52], [-4.09, 2.89, 10.11], [0.0, 5.79, 10.0], [-2.04, 4.35, 11.52], [2.04, 7.22, 11.52], [0.03, 5.79, 12.96], [-4.07, 2.9, 12.96], [-1.98, 1.5, 14.43], [-2.0, 4.32, 14.37], [-4.08, 2.93, 15.84], [0.08, 5.85, 15.83], [-2.07, 4.44, 17.12], [-1.94, 1.66, 17.2], [-4.19, 10.75, 31.24], [-7.85, 11.17, 30.48], [-2.38, 7.31, 30.44], [-4.47, 8.78, 29.26], [-5.47, 11.66, 28.94], [-0.67, 6.1, 28.57], [-1.67, 8.98, 28.29], [-3.76, 10.45, 27.11], [-7.5, 10.92, 27.03], [-1.98, 7.03, 26.31], [-5.5, 9.55, 23.85], [0.01, 5.62, 23.1], [-1.68, 8.99, 23.08], [-3.78, 10.52, 21.84], [-6.78, 10.46, 21.58], [0.03, 7.76, 21.21], [-3.06, 7.82, 20.97], [-5.12, 9.3, 19.66], [-6.8, 12.69, 19.76], [-1.31, 8.66, 19.01], [-15.43, 12.2, 31.24], [1.35, 6.83, 30.48], [-9.53, 14.53, 30.44], [-11.63, 16.01, 29.26], [-0.36, 1.54, 28.94], [-7.83, 13.32, 28.57], [-12.92, 10.42, 28.29], [-15.0, 11.9, 27.11], [1.7, 6.59, 27.03], [-9.13, 14.25, 26.31], [-12.65, 16.78, 23.85], [-7.06, 12.86, 23.2], [-12.91, 10.47, 23.25], [-15.04, 11.92, 21.87], [2.4, 6.09, 21.57], [-11.26, 9.25, 21.34], [-10.17, 15.09, 21.11], [-12.26, 16.43, 19.63], [-1.72, 2.47, 19.67], [-12.41, 10.26, 19.01], [-6.23, 7.86, 31.24], [-9.89, 8.28, 30.48], [-4.42, 4.42, 30.44], [-6.52, 5.89, 29.26], [-7.52, 8.77, 28.94], [-2.72, 3.2, 28.57], [-3.72, 6.08, 28.29], [-5.8, 7.56, 27.11], [-9.54, 8.03, 27.03], [-4.02, 4.14, 26.31], [-7.54, 6.66, 23.85], [-2.03, 2.74, 23.1], [-3.72, 6.09, 23.09], [-5.82, 7.61, 21.85], [-8.81, 7.62, 21.56], [-2.02, 4.91, 21.21], [-5.12, 4.92, 20.98], [-7.12, 6.46, 19.65], [-8.94, 9.83, 19.69], [-3.39, 5.8, 19.0], [-13.39, 15.09, 31.24], [-0.69, 3.94, 30.48], [-11.57, 11.64, 30.44], [-13.67, 13.12, 29.26], [1.68, 4.43, 28.94], [-9.87, 10.43, 28.57], [-10.87, 13.31, 28.29], [-12.96, 14.79, 27.11], [-0.34, 3.7, 27.03], [-11.18, 11.36, 26.31], [-14.69, 13.88, 23.85], [-9.15, 9.97, 23.19], [-10.88, 13.37, 23.19], [-12.96, 14.84, 21.87], [0.36, 3.21, 21.54], [-9.11, 12.15, 21.38], [-12.27, 12.11, 21.1], [-14.28, 13.54, 19.74], [0.42, 5.32, 19.63], [-10.5, 13.14, 19.31]], "relaxed_positions_A": [[-12.27, 11.57, 7.16], [-12.26, 14.45, 7.38], [-10.22, 12.99, 8.52], [-14.31, 10.14, 8.52], [-12.27, 14.46, 10.11], [-12.26, 11.57, 10.0], [-14.31, 10.13, 11.52], [-10.22, 13.0, 11.52], [-12.28, 11.56, 12.93], [-12.29, 14.47, 13.0], [-10.24, 13.05, 14.32], [-10.23, 15.88, 14.41], [-12.36, 14.52, 15.95], [-12.29, 11.56, 15.74], [-14.3, 10.24, 17.17], [-10.24, 12.96, 16.92], [-4.09, 11.57, 7.16], [-8.18, 8.67, 7.38], [-6.13, 7.2, 8.52], [-6.13, 10.14, 8.52], [-8.18, 8.68, 10.11], [-8.18, 5.79, 10.0], [-6.13, 10.13, 11.52], [-6.13, 7.22, 11.52], [-4.11, 11.56, 12.95], [-8.2, 8.66, 13.02], [-6.17, 7.22, 14.41], [-6.18, 10.08, 14.43], [-8.23, 8.62, 16.01], [-4.14, 11.52, 15.8], [-6.1, 10.03, 17.32], [-6.24, 7.1, 17.22], [-8.18, 11.57, 7.16], [-8.18, 14.45, 7.38], [-6.13, 12.99, 8.52], [-10.22, 10.14, 8.52], [-12.27, 8.68, 10.11], [-8.18, 11.57, 10.0], [-10.22, 10.13, 11.52], [-6.13, 13.0, 11.52], [-8.18, 11.55, 12.94], [-8.17, 14.45, 13.0], [-6.15, 13.0, 14.45], [-10.22, 10.11, 14.42], [-12.22, 8.66, 15.92], [-8.19, 11.47, 15.8], [-10.24, 10.27, 17.27], [-6.22, 12.76, 17.22], [-4.09, 5.79, 7.16], [-4.09, 8.67, 7.38], [-2.05, 7.2, 8.52], [-6.13, 4.36, 8.52], [-4.09, 8.68, 10.11], [-4.09, 5.79, 10.0], [-6.13, 4.35, 11.52], [-2.04, 7.22, 11.52], [-4.09, 5.79, 12.93], [-4.12, 8.68, 12.98], [-2.02, 7.26, 14.34], [-2.06, 10.12, 14.36], [-4.15, 8.66, 15.87], [-4.12, 5.82, 15.73], [-6.22, 4.42, 17.13], [-2.1, 7.14, 17.06], [4.08, 5.79, 7.16], [0.0, 2.89, 7.38], [-14.31, 12.99, 8.52], [2.04, 4.36, 8.52], [-0.0, 2.89, 10.11], [0.0, 0.0, 10.0], [2.04, 4.35, 11.52], [-14.31, 13.0, 11.52], [-16.34, 11.58, 12.95], [0.03, 2.91, 13.01], [-14.3, 13.03, 14.42], [2.07, 4.41, 14.42], [0.12, 2.99, 15.96], [0.01, 0.03, 15.83], [2.04, 4.75, 17.38], [-14.32, 12.97, 17.22], [-0.01, 5.79, 7.16], [0.0, 8.67, 7.38], [2.04, 7.2, 8.52], [-2.04, 4.36, 8.52], [-4.09, 2.89, 10.11], [0.0, 5.79, 10.0], [-2.04, 4.35, 11.52], [2.04, 7.22, 11.52], [0.02, 5.8, 12.95], [-4.07, 2.9, 12.97], [-1.99, 1.52, 14.43], [-2.0, 4.35, 14.4], [-4.08, 2.95, 15.86], [0.06, 5.86, 15.81], [-2.04, 4.46, 17.15], [-1.95, 1.65, 17.23], [-4.17, 10.73, 31.27], [-7.83, 11.15, 30.5], [-2.36, 7.29, 30.47], [-4.45, 8.77, 29.29], [-5.46, 11.64, 28.97], [-0.66, 6.08, 28.6], [-1.66, 8.96, 28.32], [-3.74, 10.43, 27.14], [-7.48, 10.91, 27.05], [-1.96, 7.01, 26.34], [-5.48, 9.53, 23.88], [0.04, 5.59, 23.12], [-1.66, 8.96, 23.11], [-3.78, 10.51, 21.88], [-6.75, 10.42, 21.59], [0.03, 7.74, 21.25], [-3.01, 7.79, 20.99], [-5.08, 9.27, 19.67], [-6.77, 12.68, 19.76], [-1.26, 8.67, 19.02], [-15.41, 12.18, 31.27], [1.37, 6.81, 30.5], [-9.51, 14.52, 30.47], [-11.61, 15.99, 29.29], [-0.35, 1.52, 28.97], [-7.81, 13.31, 28.6], [-12.9, 10.4, 28.32], [-14.98, 11.88, 27.14], [1.72, 6.57, 27.05], [-9.12, 14.24, 26.34], [-12.63, 16.76, 23.88], [-7.03, 12.83, 23.21], [-12.91, 10.46, 23.3], [-15.04, 11.93, 21.88], [2.44, 6.05, 21.59], [-11.27, 9.24, 21.38], [-10.12, 15.08, 21.14], [-12.25, 16.44, 19.64], [-1.71, 2.44, 19.7], [-12.41, 10.23, 19.04], [-6.22, 7.84, 31.27], [-9.87, 8.26, 30.5], [-4.4, 4.4, 30.47], [-6.5, 5.88, 29.29], [-7.5, 8.75, 28.97], [-2.7, 3.19, 28.6], [-3.7, 6.07, 28.32], [-5.78, 7.54, 27.14], [-9.53, 8.01, 27.05], [-4.01, 4.12, 26.34], [-7.52, 6.64, 23.88], [-1.99, 2.7, 23.11], [-3.7, 6.08, 23.1], [-5.81, 7.6, 21.85], [-8.78, 7.61, 21.57], [-2.01, 4.9, 21.23], [-5.09, 4.89, 21.02], [-7.12, 6.41, 19.68], [-8.92, 9.82, 19.7], [-3.41, 5.8, 19.02], [-13.37, 15.07, 31.27], [-0.67, 3.92, 30.5], [-11.56, 11.63, 30.47], [-13.65, 13.1, 29.29], [1.7, 4.41, 28.97], [-9.85, 10.42, 28.6], [-10.85, 13.29, 28.32], [-12.94, 14.77, 27.14], [-0.33, 3.68, 27.05], [-11.16, 11.35, 26.34], [-14.68, 13.87, 23.88], [-9.12, 9.95, 23.2], [-10.86, 13.36, 23.2], [-12.97, 14.83, 21.85], [0.39, 3.19, 21.56], [-9.1, 12.14, 21.4], [-12.26, 12.06, 21.15], [-14.27, 13.53, 19.73], [0.43, 5.3, 19.64], [-10.5, 13.13, 19.34]], "largest_force_eV_per_A": 0.041}, "run_times": ["structure search with the learned potential PET-MAD and D3 (176 atoms): 366 s on 16 vCPUs (AMD EPYC).", "r²SCAN+rVV10 relaxation of a slab in our DFT code, 7 runs (80 to 176 atoms): 142 to 1,848 s each on 16 vCPUs (AMD EPYC, Intel Xeon).", "r²SCAN+rVV10 single point of a slab in our DFT code, 3 runs (176 atoms): 462 to 502 s each on 60 vCPUs (Intel Xeon).", "r²SCAN+rVV10 single point of a slab in our DFT code, 4 runs (80 to 96 atoms): 220 to 324 s each on 16 vCPUs (Intel Xeon)."]}